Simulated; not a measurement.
{"material": "Pb(111) on TaB(101) (CrB structure)", "family": "metal films on borides", "design": {"metal": "Pb(111)", "substrate": "TaB(101)"}, "interface": "Pb(111) on TaB(101) (CrB structure)", "metal_structure": "fcc", "model": "A clean film on a clean face, at 0 K. It is strained to a common cell with at least six of its atoms to a layer, and never to a smaller one or a multiple of that, even where the two lattices match, so it usually meets the face at many different sites. The work of adhesion is the work to part them, or twice the metal's surface energy if that is less. The contact angle follows from it by the Young–Dupré equation.", "method": "r²SCAN+rVV10 with PAW at 450 eV, in the DFT code. The learned potential PET-MAD searched for the face's reconstruction and the film's placing, and DFT relaxed the lowest that it found, with the ceramic's lower half held and the film's outer layers rigid. There is no dipole correction. Each material's crystal and surface energy, and an insulator's band edges, were calculated once beforehand, and aren't among this design's timed runs.", "check_against_measurements": {"summary": "The work of adhesion was compared with published wetting, mostly read at second hand (Samsonov 1973, Passerone 2006 and 2007, and others). Nearly all is of liquid drops, whose works were divided by 0.78, the median ratio of the liquids' measured tensions to the calculated surface energies. On 18 pairs, changes were 1.21 J/m² off, against 1.36 for predicting none. All 18 were calculated to wet fully, though 13 were measured at over 90°, perhaps on oxidised faces. Each value is then twice the metal's surface energy, whatever the substrate. With one disputed pair, Cu on TiB₂, the method is no better than predicting no change. The height is unchecked. Those pairs are all on TiB₂, ZrB₂ and HfB₂, so the other borides are unchecked, as are films of Sb, Bi and compounds.", "properties": {"work of adhesion": {"bar": "missed, with an error in a change of 1.21 J/m² where at most 0.45 was allowed, and 55% of signs right where 80% were needed", "least_change_taken_as_resolved": "1.3 J/m²"}}}, "known_limit": "The work to part is the strained film's, while the metal's surface energy is the unstrained one. The contact angle, the cap on the work of adhesion and any interface energy therefore mix the two, and may be biased where the strain changes the film's area by over 5%, as it does in this cell. The size of that bias wasn't calculated.", "caution": "Some of these results are doubtful; see the notes after them.", "work_of_adhesion_J_per_m2": 0.93, "work_to_part_J_per_m2": 1.88, "work_to_part_before_sides_relax_J_per_m2": 2.43, "work_to_part_by_PET_MAD_J_per_m2": 1.83, "given_back_as_sides_relax_J_per_m2": {"film": 0.44, "ceramic": 0.11}, "contact_angle_degrees": 0, "metal_surface_energy_J_per_m2": 0.47, "ceramic_surface_energy_mean_of_both_faces_J_per_m2": 3.74, "first_layer_above_highest_ceramic_atom_angstrom": 2.11, "first_layer_to_nearest_ceramic_atom": {"Pb–Ta": {"least_angstrom": 2.95, "mean_angstrom": 3.14, "film_atoms": 12, "film_atoms_near_the_least": 11, "near_means_within_angstrom": 0.35}, "Pb–B": {"least_angstrom": 2.52, "mean_angstrom": 2.85, "film_atoms": 12, "film_atoms_near_the_least": 8, "near_means_within_angstrom": 0.35}}, "in_the_top_angstrom_of_a_cell_of_the_bare_face": "4 B and 2 Ta", "area_angstrom2": 118.1, "film_principal_strains": [-0.0043, -0.0699], "angle_as_laid_between_film_shortest_in_plane_bond_and_face_shortest_repeat_degrees": 0.0, "k_mesh": [3, 2, 1], "crystals": ["TaB is indexed in Cmcm, with a = 3.272 Å, b = 8.666 Å, c = 3.150 Å, as DFT relaxed it. It started from the Crystallography Open Database's entry 2310099, which PET-MAD relaxed first."], "structure_relaxed_by_PET_MAD": {"cell_angstrom": [[4.542, 8.666, 0.0], [-9.084, 8.666, 0.0], [0.0, 0.0, 30.496]], "elements": ["Ta", "Ta", "Ta", "Ta", "Ta", "Ta", "B", "B", "B", "B", "B", "B", "Ta", "Ta", "Ta", "Ta", "Ta", "Ta", "B", "B", "B", "B", "B", "B", "Ta", "Ta", "Ta", "B", "B", "B", "Ta", "Ta", "Ta", "B", "B", "B", "Ta", "Ta", "Ta", "Ta", "Ta", "Ta", "B", "B", "B", "B", "B", "B", "Ta", "Ta", "Ta", "Ta", "Ta", "Ta", "B", "B", "B", "B", "B", "B", "Ta", "Ta", "Ta", "Ta", "Ta", "Ta", "B", "B", "B", "B", "B", "B", "Ta", "Ta", "Ta", "Ta", "Ta", "Ta", "B", "B", "B", "B", "B", "B", "Ta", "Ta", "Ta", "Ta", "Ta", "Ta", "B", "B", "B", "B", "B", "B", "Pb", "Pb", "Pb", "Pb", "Pb", "Pb", "Pb", "Pb", "Pb", "Pb", "Pb", "Pb", "Pb", "Pb", "Pb", "Pb", "Pb", "Pb", "Pb", "Pb", "Pb", "Pb", "Pb", "Pb", "Pb", "Pb", "Pb", "Pb", "Pb", "Pb", "Pb", "Pb", "Pb", "Pb", "Pb", "Pb", "Pb", "Pb", "Pb", "Pb", "Pb", "Pb", "Pb", "Pb", "Pb", "Pb", "Pb", "Pb"], "positions_angstrom": [[-3.892, 14.273, 5.518], [0.65, 5.607, 5.518], [-3.892, 5.607, 5.518], [-6.163, 7.39, 5.521], [2.921, 7.39, 5.521], [-1.621, 7.39, 5.521], [-8.414, 8.063, 5.5], [0.67, 8.063, 5.5], [-3.872, 8.063, 5.5], [-1.601, 13.6, 5.5], [-6.143, 13.6, 5.5], [-1.601, 4.934, 5.5], [-2.706, 9.889, 6.586], [-7.248, 9.889, 6.586], [1.836, 9.889, 6.586], [-0.435, 11.776, 6.587], [-4.977, 11.776, 6.587], [-0.435, 3.11, 6.587], [-2.694, 12.409, 6.371], [1.848, 3.743, 6.371], [-2.694, 3.743, 6.371], [-0.422, 9.255, 6.371], [-4.965, 9.255, 6.371], [-0.422, 0.589, 6.371], [-3.816, 16.059, 7.738], [0.726, 7.393, 7.738], [-3.816, 7.393, 7.738], [-3.822, 13.532, 7.72], [0.72, 4.866, 7.72], [-3.822, 4.866, 7.72], [-1.546, 14.272, 7.738], [-6.088, 14.272, 7.738], [-1.546, 5.606, 7.738], [-6.093, 8.133, 7.721], [2.991, 8.133, 7.721], [-1.551, 8.133, 7.721], [-0.374, 9.928, 8.835], [-4.916, 9.928, 8.835], [-0.374, 1.262, 8.835], [-2.645, 11.738, 8.835], [-7.187, 11.738, 8.835], [-2.645, 3.072, 8.835], [-0.374, 12.478, 8.835], [-4.916, 12.478, 8.835], [-0.374, 3.812, 8.835], [-2.645, 9.188, 8.835], [-7.187, 9.188, 8.835], [1.897, 9.188, 8.835], [-3.756, 14.255, 10.019], [0.787, 5.589, 10.021], [-3.754, 5.585, 10.018], [-6.023, 7.408, 10.019], [3.06, 7.41, 10.022], [-1.478, 7.409, 10.013], [-8.296, 8.14, 10.01], [0.791, 8.143, 10.011], [-3.752, 8.144, 10.003], [-1.484, 13.528, 10.02], [-6.027, 13.527, 10.017], [-1.483, 4.853, 10.007], [-2.576, 9.95, 11.086], [-7.121, 9.944, 11.085], [1.963, 9.948, 11.092], [-0.307, 11.729, 11.094], [-4.851, 11.722, 11.089], [-0.306, 3.054, 11.096], [-2.574, 12.473, 11.125], [1.968, 3.803, 11.123], [-2.574, 3.789, 11.121], [-0.297, 9.203, 11.118], [-4.842, 9.196, 11.116], [-0.303, 0.528, 11.123], [-1.414, 14.259, 12.297], [-5.965, 14.253, 12.291], [-1.426, 5.567, 12.25], [-3.683, 16.078, 12.265], [0.855, 7.421, 12.279], [-3.675, 7.419, 12.245], [-5.957, 8.151, 12.331], [3.12, 8.155, 12.335], [-1.423, 8.167, 12.294], [-3.693, 13.515, 12.338], [0.848, 4.848, 12.34], [-3.679, 4.861, 12.362], [-0.238, 9.949, 13.372], [-4.773, 9.925, 13.377], [-0.236, 1.269, 13.377], [-2.512, 11.743, 13.393], [-7.049, 11.721, 13.375], [-2.502, 3.086, 13.409], [-0.207, 12.415, 13.277], [-4.759, 12.401, 13.267], [-0.227, 3.748, 13.295], [-2.489, 9.29, 13.27], [-7.021, 9.258, 13.259], [2.05, 9.277, 13.274], [-4.762, 20.433, 15.898], [-2.443, 18.136, 15.794], [-0.182, 15.936, 15.027], [-7.102, 22.584, 16.368], [-7.183, 18.242, 15.809], [-5.041, 16.046, 14.998], [-2.64, 14.18, 15.247], [-9.415, 20.584, 15.799], [-2.997, 22.933, 15.05], [-0.449, 20.715, 15.801], [1.858, 18.431, 15.9], [-5.549, 24.688, 14.746], [-5.001, 23.396, 19.107], [-3.145, 20.581, 19.141], [-1.218, 17.726, 19.166], [-8.488, 23.498, 19.225], [-6.562, 20.479, 19.183], [-4.616, 17.519, 19.241], [-2.693, 14.789, 18.437], [-9.973, 20.598, 19.187], [-8.003, 17.554, 19.17], [-6.19, 14.794, 18.15], [0.23, 20.759, 19.233], [-6.885, 26.356, 19.199], [-5.355, 25.472, 22.136], [-3.463, 22.583, 22.136], [-1.57, 19.694, 22.136], [0.322, 16.805, 22.136], [-6.87, 22.583, 22.136], [-4.977, 19.694, 22.136], [-3.084, 16.805, 22.136], [-1.192, 13.917, 22.136], [-8.384, 19.694, 22.136], [-6.491, 16.805, 22.136], [-4.598, 13.917, 22.136], [-2.706, 11.028, 22.136], [-5.103, 21.62, 24.996], [-3.211, 18.731, 24.996], [-1.318, 15.842, 24.996], [-8.51, 21.62, 24.996], [-6.617, 18.731, 24.996], [-4.725, 15.842, 24.996], [-2.832, 12.954, 24.996], [-10.024, 18.731, 24.996], [-3.589, 24.509, 24.996], [-1.697, 21.62, 24.996], [0.196, 18.731, 24.996], [-6.996, 24.509, 24.996]]}, "structure_relaxed_by_DFT": {"cell_angstrom": [[4.542, 8.666, 0.0], [-9.084, 8.666, 0.0], [0.0, 0.0, 30.496]], "elements": ["Ta", "Ta", "Ta", "Ta", "Ta", "Ta", "B", "B", "B", "B", "B", "B", "Ta", "Ta", "Ta", "Ta", "Ta", "Ta", "B", "B", "B", "B", "B", "B", "Ta", "Ta", "Ta", "B", "B", "B", "Ta", "Ta", "Ta", "B", "B", "B", "Ta", "Ta", "Ta", "Ta", "Ta", "Ta", "B", "B", "B", "B", "B", "B", "Ta", "Ta", "Ta", "Ta", "Ta", "Ta", "B", "B", "B", "B", "B", "B", "Ta", "Ta", "Ta", "Ta", "Ta", "Ta", "B", "B", "B", "B", "B", "B", "Ta", "Ta", "Ta", "Ta", "Ta", "Ta", "B", "B", "B", "B", "B", "B", "Ta", "Ta", "Ta", "Ta", "Ta", "Ta", "B", "B", "B", "B", "B", "B", "Pb", "Pb", "Pb", "Pb", "Pb", "Pb", "Pb", "Pb", "Pb", "Pb", "Pb", "Pb", "Pb", "Pb", "Pb", "Pb", "Pb", "Pb", "Pb", "Pb", "Pb", "Pb", "Pb", "Pb", "Pb", "Pb", "Pb", "Pb", "Pb", "Pb", "Pb", "Pb", "Pb", "Pb", "Pb", "Pb", "Pb", "Pb", "Pb", "Pb", "Pb", "Pb", "Pb", "Pb", "Pb", "Pb", "Pb", "Pb"], "positions_angstrom": [[-3.892, 14.273, 5.518], [0.65, 5.607, 5.518], [-3.892, 5.607, 5.518], [-6.163, 7.39, 5.521], [2.921, 7.39, 5.521], [-1.621, 7.39, 5.521], [-8.414, 8.063, 5.5], [0.67, 8.063, 5.5], [-3.872, 8.063, 5.5], [-1.601, 13.6, 5.5], [-6.143, 13.6, 5.5], [-1.601, 4.934, 5.5], [-2.706, 9.889, 6.586], [-7.248, 9.889, 6.586], [1.836, 9.889, 6.586], [-0.435, 11.776, 6.587], [-4.977, 11.776, 6.587], [-0.435, 3.11, 6.587], [-2.694, 12.409, 6.371], [1.848, 3.743, 6.371], [-2.694, 3.743, 6.371], [-0.422, 9.255, 6.371], [-4.965, 9.255, 6.371], [-0.422, 0.589, 6.371], [-3.816, 16.059, 7.738], [0.726, 7.393, 7.738], [-3.816, 7.393, 7.738], [-3.822, 13.532, 7.72], [0.72, 4.866, 7.72], [-3.822, 4.866, 7.72], [-1.546, 14.272, 7.738], [-6.088, 14.272, 7.738], [-1.546, 5.606, 7.738], [-6.093, 8.133, 7.721], [2.991, 8.133, 7.721], [-1.551, 8.133, 7.721], [-0.374, 9.928, 8.835], [-4.916, 9.928, 8.835], [-0.374, 1.262, 8.835], [-2.645, 11.738, 8.835], [-7.187, 11.738, 8.835], [-2.645, 3.072, 8.835], [-0.374, 12.478, 8.835], [-4.916, 12.478, 8.835], [-0.374, 3.812, 8.835], [-2.645, 9.188, 8.835], [-7.187, 9.188, 8.835], [1.897, 9.188, 8.835], [-3.751, 14.256, 10.014], [0.792, 5.588, 10.014], [-3.748, 5.585, 10.018], [-6.019, 7.408, 10.017], [3.063, 7.406, 10.016], [-1.472, 7.404, 10.009], [-8.296, 8.145, 10.018], [0.792, 8.146, 10.016], [-3.75, 8.149, 10.01], [-1.482, 13.525, 10.028], [-6.025, 13.522, 10.021], [-1.483, 4.847, 10.01], [-2.567, 9.961, 11.076], [-7.111, 9.951, 11.078], [1.974, 9.954, 11.08], [-0.301, 11.719, 11.086], [-4.84, 11.71, 11.075], [-0.299, 3.043, 11.083], [-2.565, 12.475, 11.122], [1.977, 3.799, 11.117], [-2.561, 3.792, 11.116], [-0.288, 9.205, 11.111], [-4.833, 9.194, 11.114], [-0.292, 0.524, 11.116], [-1.406, 14.25, 12.295], [-5.959, 14.234, 12.277], [-1.418, 5.554, 12.252], [-3.678, 16.088, 12.27], [0.86, 7.433, 12.272], [-3.669, 7.428, 12.246], [-5.946, 8.149, 12.337], [3.127, 8.151, 12.33], [-1.409, 8.169, 12.283], [-3.695, 13.516, 12.335], [0.85, 4.836, 12.327], [-3.668, 4.873, 12.403], [-0.219, 9.942, 13.366], [-4.762, 9.934, 13.375], [-0.226, 1.27, 13.368], [-2.502, 11.727, 13.376], [-7.033, 11.713, 13.371], [-2.492, 3.071, 13.389], [-0.195, 12.398, 13.26], [-4.755, 12.392, 13.249], [-0.233, 3.749, 13.276], [-2.482, 9.29, 13.255], [-7.016, 9.26, 13.249], [2.052, 9.27, 13.257], [-4.66, 20.377, 15.87], [-2.338, 18.058, 15.767], [-0.053, 15.862, 15.038], [-7.039, 22.435, 16.384], [-7.189, 18.232, 15.771], [-5.05, 16.017, 14.948], [-2.604, 14.244, 15.057], [-9.442, 20.599, 15.744], [-3.032, 22.986, 14.943], [-0.514, 20.83, 15.776], [1.763, 18.507, 15.92], [-5.646, 24.695, 14.739], [-5.023, 23.463, 18.974], [-3.183, 20.639, 19.057], [-1.288, 17.766, 19.107], [-8.548, 23.572, 19.146], [-6.61, 20.526, 19.224], [-4.656, 17.531, 19.143], [-2.716, 14.851, 18.155], [-10.04, 20.684, 19.091], [-8.02, 17.571, 19.059], [-6.254, 14.818, 18.061], [0.236, 20.838, 19.157], [-6.956, 26.438, 19.124], [-5.315, 25.466, 22.007], [-3.422, 22.577, 22.007], [-1.53, 19.688, 22.007], [0.363, 16.8, 22.007], [-6.829, 22.577, 22.007], [-4.936, 19.688, 22.007], [-3.044, 16.8, 22.007], [-1.151, 13.911, 22.007], [-8.343, 19.688, 22.007], [-6.451, 16.8, 22.007], [-4.558, 13.911, 22.007], [-2.666, 11.022, 22.007], [-5.063, 21.614, 24.868], [-3.17, 18.726, 24.868], [-1.278, 15.837, 24.868], [-8.469, 21.614, 24.868], [-6.577, 18.726, 24.868], [-4.684, 15.837, 24.868], [-2.792, 12.948, 24.868], [-9.983, 18.726, 24.868], [-3.549, 24.503, 24.868], [-1.656, 21.614, 24.868], [0.236, 18.726, 24.868], [-6.955, 24.503, 24.868]]}, "work_of_adhesion_is_capped": "The calculated work to part is larger than the metal's own work of cohesion, so the work of adhesion is the latter. The work to part is the interface's, and a margin of under about 0.1 J/m² doesn't settle which would break first.", "notes_on_the_results": {"warnings": ["The first layer's atoms have moved sideways against one another by 1.2 Å in rms, so that layer has turned or rearranged under the rest of the film, and the results are for that structure. In PET-MAD this placing takes 1.83 J/m² to part, against a median of 1.82 for all 16.", "Relaxed from where they part, the two sides would give 1.96 J/m². The work to part is less, since a side lies lower when it's relaxed as it was first made.", "In every placing that PET-MAD tried, some atom left its layer, so this interface is not abrupt."]}, "run_times": ["search of a film's placings with PET-MAD (144 atoms): 275 s on 16 vCPUs (AMD EPYC).", "r²SCAN+rVV10 relaxation of a slab, 5 runs (48 to 144 atoms): 30 to 621 s each on 16 vCPUs (AMD EPYC, Intel Xeon)."]}